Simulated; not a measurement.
{"formula": "MgCl2·H2O", "space_group": "Pnma", "property": "surface energy and band edges", "of": {"face": "(1 0 2)", "termination": "half a plane of Cl, with Cl at 0.59 Å beneath it as cut"}, "method": {"name": "r²SCAN+rVV10 on a slab, with HSE06 for the band edges that are marked so", "program": "dft", "known_error": "In our tests on ten faces, ionisation energies were on average 0.4 eV off in HSE06 and 0.8 in r²SCAN, and up to 1.1 and 1.7 too low (MgO), and seven faces' affinities 0.3 and 0.4 eV off on average, and up to 0.9 and 1.2; the surface energy is untested."}, "notes": ["The band edges are the crystal's own, and leave out the face's states in the gap.", "Layers, chains or molecules can stay where the learned potential left them, with forces under the limit, so the outer atoms' moves are unsure.", "The cut leaves half of one plane on each side, and a face that ends in a whole plane can have very different values.", "The cut breaks 2.6 Mg–Cl (2.54 Å) bonds per nm², besides 7.9 H–Cl (2.22 Å) contacts, for the two new faces together.", "The slab is bare and stoichiometric. A learned potential (PET-OMat) chose its cut and starting positions, from which r²SCAN+rVV10 relaxed it, with its middle held. A reconstruction may have been missed.", "The remaining notes are on the crystal's structure and ground state.", "The gap in r²SCAN+rVV10 is typically 20 to 30% too narrow, by our tests."], "caution": "Some of these results are doubtful; see the notes after them.", "values": {"surface_energy_J_per_m2": 0.33, "ionisation_energy_eV": 8.34, "electron_affinity_eV": 2.03, "ionisation_energy_hse06_eV": 8.93, "electron_affinity_hse06_eV": 1.86, "gap_at_face_eV": 4.82, "filled_surface_states_above_valence_top_eV": 1.18, "empty_surface_states_below_conduction_bottom_eV": 0.31, "tensile_surface_stress_averaged_over_directions_N_per_m": 0.2, "outer_atoms_move_out_from_slab_middle_A": {"Cl": 0.0}}, "structure": {"cell": {"a": 8.827, "b": 3.61, "c": 11.238}, "sites": [["Mg", "4c", 0.1839, 0.25, 0.0216], ["O", "4c", 0.3357, 0.25, 0.1531], ["H", "4c", 0.3106, 0.25, 0.2373], ["H", "4c", 0.4452, 0.25, 0.1447], ["Cl", "4c", 0.1873, 0.25, 0.4098], ["Cl", "4c", 0.4672, 0.25, 0.627]], "relaxed_in": "r²SCAN+rVV10", "starting_structure": "a measured one from the Crystallography Open Database", "slab": {"atoms": 120, "thickness_A": 23.7, "surface_cell": {"a": 3.61, "b": 20.93, "gamma": 90.0}}}, "ground_state": {"method": "r²SCAN+rVV10", "program": "dft", "energy_above_hull_meV_per_atom": 0, "magnetic_order": "none"}, "notes_on_the_results": {"notes": ["The gap is wider than any in our tests, so the band edges may be off by more than in those."]}, "run_times": {"this_property": ["The learned potential PET-OMat, first guess at the structure, which DFT may not use (24 atoms): 19 s on 4 vCPUs (Intel Xeon).", "The learned potential PET-OMat, screening and relaxations of candidate slabs, 3 runs (at most 128 atoms): from 3.1 min (1 face) to 12 min (13 faces) on 16 vCPUs (AMD EPYC), summing to 18 min.", "r²SCAN+rVV10 relaxation in a fixed cell, 6 runs (cell with vacuum): from 10 s (24 atoms, 10 k-points, 5 steps) to 43 s (120 atoms, 5 k-points, 6 steps) on 16 vCPUs (AMD EPYC), summing to 2.6 min.", "r²SCAN+rVV10 single point, 5 runs (24 atoms): from 12 s (36 k-points) to 24 s (18 k-points, cell with vacuum) on 4 vCPUs (AMD EPYC), summing to 82 s.", "r²SCAN+rVV10 single point, 7 runs (cell with vacuum): from 12 s (48 atoms, 8 k-points) to 30 s (120 atoms, 6 k-points) on 16 vCPUs (AMD EPYC), summing to 2.2 min.", "r²SCAN+rVV10 single point with band energies, 3 runs (cell with vacuum): from 37 s (72 atoms, 12 k-points, bands at 21 k-points) to 67 s (120 atoms, 6 k-points, bands at 15 k-points) on 16 vCPUs (AMD EPYC), summing to 2.4 min.", "r²SCAN+rVV10 single point with band energies, 2 runs (24 atoms, bands at 1 k-point): 11 s (20 k-points) and 12 s (24 k-points) on 4 vCPUs (AMD EPYC).", "HSE06 single point with band energies (24 atoms, 20 k-points, bands at 1 k-point): 14 s on 16 vCPUs (AMD EPYC).", "HSE06 single point, 3 runs (cell with vacuum): from 25 s (24 atoms, 8 k-points) to 2.1 min (72 atoms, 4 k-points) on 16 vCPUs (AMD EPYC), summing to 3.5 min.", "Together these used 7.9 vCPU-hours.", "These runs were for 3 cuts of its faces together."]}}